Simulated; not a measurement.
{"material": "amorphous SiO₂/largely crystalline HfO₂ with an oxide layer of 75% Ac and 25% Sr", "family": "dipole layers between amorphous silica and largely crystalline hafnia", "design": {"dopant": "Ac", "codopant": "Sr", "share": 25}, "added_cations_1e14_per_cm2": {"Ac": 5.44, "Sr": 1.81}, "method": "Learned potentials made this structure. NEP89 quenched the two films, and PET-MAD relaxed them, and then, with every mass set to 25 u, melted the middle of the stack at 5000 K, held it at 3200 K for 4.5 ps, cooled it to 1400 K in 9 ps and then to 100 K, and relaxed it. r²SCAN at 500 eV (PAW, Γ point, dipole correction) then relaxed it for up to 12 steps, towards 0.12 eV/Å. Atoms tagged 0 stayed where the potentials put them, and those tagged 2 moved as one body. The undoped stacks' and crystalline oxides' values were calculated beforehand in the DFT code, with the same PAW files. A threshold shift is the vacuum step of a blank, which is the same stack with a layer of HfO₂, less this stack's.", "check_against_measurements": "This method missed its check: for six elements, differences between mean shifts were 0.32 V off, where 0.25 was allowed and predicting no change gives 0.44. That supports a large change's direction, and not its size. The other quantities are unchecked. No measured shift was compared for Ac. Measured with Sr alone, in other stacks: the most negative of five caps of unknown dose (Kirsch et al., Applied Physics Letters, 2008), whose shifts were 0.25 to 0.6 V in size (Sivasubramani et al., VLSI Symposium 2007).", "limits": "There is no silicon channel, gate metal or fixed charge, and the layer was put at the interface by hand. The potentials have no explicit long-range electrostatics. PET-MAD's energies favour large dipoles more than r²SCAN's do, so it probably exaggerates differences between layers. The slab's free faces can set its gap. The melt's height is fixed by an assumed volume for each oxide, which the added thickness mostly repeats.", "note": "This is one small glass. Its step scatters from glass to glass by 0.6 to 1.2 V, depending on the layer, so only the mean of many is a prediction. A state's shares are as the DFT code divides it among the atoms, and another division would give other shares.", "zero_of_the_shifts": "The blank only adds HfO₂ to HfO₂, which should shift nothing, yet its vacuum step lies 0.26 ± 0.05 V from that of the stack with no layer, for an unknown cause. So the zero of these shifts is unsure by about that much, and those from the blank were mostly more negative than the measured ones.", "threshold_shift_of_all_cells_V": {"mean": -0.721, "standard_error": 0.079, "cells": 128, "mean_from_the_stack_with_no_layer": -0.456}, "r2SCAN": {"vacuum_step_hafnia_less_silica_eV": -1.712, "slab_gap_eV": 3.157, "highest_filled_state_shares": {"O": 0.94, "Si": 0.03, "Hf": 0.0, "Ac": 0.01, "Sr": 0.02}, "lowest_empty_state_shares": {"O": 0.39, "Si": 0.01, "Hf": 0.6, "Ac": 0.0, "Sr": 0.0}, "threshold_shift_V": 0.343, "largest_force_left_eV_per_angstrom": 0.094, "dopants": {"Ac": {"effective_coordination_number": 5.74, "oxygen_bond_angstrom": 2.521, "share_of_its_oxygens_on_Si": 0.56, "share_of_its_oxygens_on_Hf": 0.63}, "Sr": {"effective_coordination_number": 4.6, "oxygen_bond_angstrom": 2.469, "share_of_its_oxygens_on_Si": 0.64, "share_of_its_oxygens_on_Hf": 0.55}}, "Si_O_Si_bridges": 38, "oxygens_on_one_Si": 20, "O_O_bonds": 0}, "structure_from_the_learned_potentials": {"cell_angstrom": [10.5, 10.5, 30.0], "elements": "O O Si O O O O Si Si O O Si O O O Si O O Si Si Si O O Si O O O Si O O Si Si O O O O O Si Si O O O Si Si O O Si O O Si O O O O O O O O O Si O Si Si O O O O Si Si O O Si Hf O O O Hf Hf O O O Hf O Hf O Hf Hf O O Hf Hf O O O O Hf O O O O Hf Hf O Hf Hf O O O O O O O O O Hf Hf Hf Hf O O O O O Hf O O Hf O O O O Hf O O O Hf Hf O O O Hf O O O Ac O Sr Sr O Ac Ac O Ac O Ac O O O Ac O O O O", "tags": "1000101110101100011011011111001100111011010100010001010111100101000010001122121211112122222221222112121221121122111212221221111111121222112212211111111111111111111", "positions_angstrom": [[8.427, 4.935, 15.508], [0.514, 7.755, 8.188], [7.578, 5.099, 6.226], [5.448, 2.96, 7.58], [9.932, 0.74, 11.818], [6.96, 9.418, 6.009], [10.485, 4.91, 12.297], [9.415, 3.863, 20.952], [2.71, 0.502, 9.664], [1.35, 4.02, 5.642], [8.195, 9.774, 14.275], [0.034, 3.964, 6.626], [1.34, 1.317, 9.976], [3.263, 10.485, 13.694], [3.249, 5.728, 5.872], [6.077, 6.374, 8.48], [7.47, 6.648, 5.652], [9.92, 6.036, 10.018], [0.222, 1.88, 11.001], [3.808, 7.034, 6.636], [9.554, 4.717, 10.977], [7.984, 4.822, 11.396], [5.039, 7.69, 5.807], [7.199, 3.827, 15.808], [1.544, 3.989, 14.265], [1.087, 2.498, 12.281], [7.427, 1.374, 10.68], [7.056, 6.186, 11.522], [6.71, 7.757, 7.913], [0.316, 5.029, 7.818], [7.864, 0.404, 9.51], [3.253, 9.547, 12.384], [4.504, 6.445, 8.01], [2.979, 3.756, 7.713], [6.098, 4.872, 16.452], [3.335, 10.423, 11.035], [8.013, 7.286, 12.209], [4.164, 3.02, 8.537], [3.156, 5.219, 10.416], [0.237, 9.277, 14.388], [4.05, 3.232, 5.389], [2.001, 5.9, 9.497], [5.555, 2.891, 5.974], [9.392, 9.536, 15.357], [9.461, 0.794, 8.82], [3.743, 1.508, 8.946], [9.966, 0.881, 7.291], [8.21, 9.407, 10.043], [0.534, 10.145, 6.978], [2.902, 4.169, 6.122], [2.411, 9.718, 8.717], [6.361, 6.365, 10.077], [6.595, 4.036, 5.462], [9.932, 3.225, 10.428], [0.008, 2.388, 7.014], [3.325, 6.504, 13.748], [4.544, 8.517, 12.561], [3.888, 6.502, 11.058], [2.519, 4.509, 11.724], [0.559, 6.25, 8.829], [9.084, 4.483, 6.06], [4.356, 6.883, 12.551], [1.488, 8.949, 7.632], [4.19, 4.099, 9.802], [8.576, 0.774, 6.48], [6.12, 1.372, 5.799], [6.996, 5.216, 7.762], [7.029, 0.372, 6.735], [1.328, 4.064, 12.681], [2.605, 8.134, 6.746], [6.599, 0.377, 8.359], [6.583, 7.89, 6.289], [2.557, 1.747, 17.998], [7.944, 7.534, 19.028], [6.576, 5.574, 24.603], [1.657, 0.326, 22.797], [4.135, 3.921, 20.383], [2.768, 9.072, 23.078], [6.695, 2.926, 14.621], [9.434, 3.824, 22.598], [9.911, 0.266, 16.296], [1.559, 7.652, 14.242], [1.889, 8.611, 12.38], [1.107, 4.953, 18.718], [4.134, 2.076, 24.567], [9.701, 2.071, 17.313], [0.181, 0.322, 24.184], [4.187, 0.326, 22.603], [9.382, 2.075, 24.558], [2.771, 2.075, 23.087], [8.018, 5.573, 23.075], [9.381, 5.578, 24.554], [6.577, 9.068, 24.603], [3.339, 1.996, 20.834], [1.325, 2.074, 24.611], [5.432, 0.32, 24.188], [4.184, 3.822, 22.603], [0.389, 1.315, 18.926], [2.931, 8.953, 21.038], [6.903, 3.821, 22.796], [3.887, 7.169, 20.336], [5.431, 7.32, 24.181], [9.932, 4.168, 17.744], [5.432, 3.821, 24.188], [8.02, 2.072, 23.08], [2.796, 5.494, 20.955], [8.335, 0.657, 18.745], [1.654, 3.823, 22.797], [1.484, 5.472, 16.789], [5.206, 5.693, 20.016], [9.431, 7.322, 22.592], [6.904, 0.322, 22.793], [2.87, 3.8, 18.746], [5.233, 8.662, 19.879], [6.246, 1.689, 18.253], [0.179, 3.823, 24.186], [6.931, 9.318, 19.156], [2.768, 5.575, 23.081], [1.323, 5.576, 24.605], [9.435, 0.327, 22.596], [8.58, 5.296, 20.842], [4.182, 7.321, 22.597], [6.576, 2.07, 24.607], [4.092, 0.06, 20.514], [5.775, 3.222, 19.432], [0.298, 6.691, 19.278], [9.583, 0.483, 20.278], [10.496, 9.205, 19.998], [0.144, 6.386, 14.576], [9.733, 2.693, 15.302], [2.919, 10.474, 18.922], [0.179, 7.323, 24.178], [8.163, 9.304, 20.913], [1.65, 7.324, 22.786], [4.134, 9.071, 24.553], [8.018, 9.072, 23.073], [0.024, 4.597, 15.654], [5.431, 7.702, 15.767], [6.902, 7.322, 22.786], [1.326, 9.07, 24.603], [9.389, 7.533, 20.388], [9.383, 9.074, 24.548], [4.132, 5.576, 24.558], [8.664, 2.403, 20.85], [1.208, 1.254, 14.618], [2.545, 8.099, 15.864], [7.177, 5.156, 18.742], [7.701, 1.526, 12.984], [5.952, 0.581, 19.937], [1.337, 8.812, 17.954], [7.5, 7.136, 14.861], [0.321, 3.904, 20.274], [9.719, 8.836, 11.54], [9.093, 8.259, 16.277], [3.895, 5.967, 16.428], [5.84, 6.141, 12.682], [4.488, 1.786, 17.33], [6.293, 10.171, 17.448], [4.535, 9.923, 15.811], [3.049, 7.094, 18.522], [1.215, 2.612, 16.771], [7.642, 2.834, 17.153], [2.379, 0.306, 16.489]]}, "structure_after_r2SCAN": {"cell_angstrom": [10.5, 10.5, 30.0], "elements": "O O Si O O O O Si Si O O Si O O O Si O O Si Si Si O O Si O O O Si O O Si Si O O O O O Si Si O O O Si Si O O Si O O Si O O O O O O O O O Si O Si Si O O O O Si Si O O Si Hf O O O Hf Hf O O O Hf O Hf O Hf Hf O O Hf Hf O O O O Hf O O O O Hf Hf O Hf Hf O O O O O O O O O Hf Hf Hf Hf O O O O O Hf O O Hf O O O O Hf O O O Hf Hf O O O Hf O O O Ac O Sr Sr O Ac Ac O Ac O Ac O O O Ac O O O O", "tags": "1000101110101100011011011111001100111011010100010001010111100101000010001122121211112122222221222112121221121122111212221221111111121222112212211111111111111111111", "positions_angstrom": [[8.552, 4.968, 15.343], [0.514, 7.755, 8.188], [7.578, 5.099, 6.226], [5.448, 2.96, 7.58], [9.982, 0.898, 11.874], [6.96, 9.418, 6.009], [10.493, 4.851, 12.284], [9.593, 3.938, 20.788], [2.739, 0.487, 9.653], [1.35, 4.02, 5.642], [8.388, 9.728, 14.032], [0.034, 3.964, 6.626], [1.341, 1.248, 9.938], [3.35, 10.526, 13.593], [3.249, 5.728, 5.872], [6.077, 6.374, 8.48], [7.47, 6.648, 5.652], [9.943, 6.033, 10.015], [0.298, 1.934, 10.96], [3.808, 7.034, 6.636], [9.582, 4.704, 10.947], [8.013, 4.759, 11.363], [5.039, 7.69, 5.807], [7.322, 3.888, 15.654], [1.665, 4.04, 14.172], [1.297, 2.562, 12.128], [7.452, 1.684, 10.516], [7.101, 6.132, 11.494], [6.71, 7.757, 7.913], [0.316, 5.029, 7.818], [7.851, 0.528, 9.518], [3.35, 9.555, 12.312], [4.504, 6.445, 8.01], [2.979, 3.756, 7.713], [6.258, 4.951, 16.312], [3.462, 10.437, 10.973], [8.071, 7.216, 12.169], [4.164, 3.02, 8.537], [3.212, 5.305, 10.339], [0.405, 9.349, 14.281], [4.05, 3.232, 5.389], [2.036, 5.953, 9.427], [5.555, 2.891, 5.974], [9.529, 9.588, 15.202], [9.461, 0.794, 8.82], [3.743, 1.508, 8.946], [9.966, 0.881, 7.291], [8.104, 9.604, 10.245], [0.534, 10.145, 6.978], [2.902, 4.169, 6.122], [2.411, 9.718, 8.717], [6.412, 6.338, 10.054], [6.595, 4.036, 5.462], [10.032, 3.257, 10.338], [0.008, 2.388, 7.014], [3.401, 6.525, 13.647], [4.646, 8.536, 12.496], [3.971, 6.59, 10.942], [2.568, 4.681, 11.674], [0.559, 6.25, 8.829], [9.084, 4.483, 6.06], [4.433, 6.906, 12.459], [1.488, 8.949, 7.632], [4.212, 4.125, 9.774], [8.576, 0.774, 6.48], [6.12, 1.372, 5.799], [6.996, 5.216, 7.762], [7.029, 0.372, 6.735], [1.416, 4.12, 12.599], [2.605, 8.134, 6.746], [6.599, 0.377, 8.359], [6.583, 7.89, 6.289], [2.651, 1.816, 17.84], [8.094, 7.625, 18.884], [6.795, 5.668, 24.439], [1.876, 0.42, 22.633], [4.292, 4.013, 20.196], [2.987, 9.166, 22.915], [6.786, 2.99, 14.481], [9.652, 3.918, 22.435], [9.956, 0.374, 16.103], [1.672, 7.692, 14.135], [1.994, 8.622, 12.278], [1.233, 5.032, 18.545], [4.352, 2.17, 24.403], [9.819, 2.149, 17.157], [0.4, 0.416, 24.02], [4.406, 0.42, 22.439], [9.601, 2.169, 24.394], [2.99, 2.169, 22.924], [8.236, 5.667, 22.911], [9.599, 5.672, 24.39], [6.796, 9.162, 24.44], [3.506, 2.09, 20.701], [1.543, 2.168, 24.447], [5.651, 0.414, 24.024], [4.403, 3.916, 22.44], [0.571, 1.361, 18.767], [3.126, 9.044, 20.889], [7.122, 3.915, 22.632], [4.079, 7.265, 20.154], [5.65, 7.414, 24.018], [10.022, 4.26, 17.619], [5.65, 3.915, 24.025], [8.238, 2.166, 22.917], [2.994, 5.598, 20.818], [8.513, 0.743, 18.606], [1.873, 3.917, 22.634], [1.561, 5.604, 16.651], [5.379, 5.783, 19.835], [9.65, 7.416, 22.428], [7.123, 0.416, 22.63], [3.016, 3.899, 18.586], [5.42, 8.768, 19.726], [6.357, 1.776, 18.057], [0.398, 3.917, 24.023], [7.109, 9.432, 18.982], [2.986, 5.669, 22.917], [1.542, 5.67, 24.441], [9.654, 0.421, 22.432], [8.756, 5.37, 20.693], [4.401, 7.415, 22.433], [6.795, 2.164, 24.444], [4.273, 0.141, 20.336], [5.917, 3.312, 19.257], [0.432, 6.754, 19.147], [9.767, 0.562, 20.113], [10.654, 9.276, 19.866], [0.214, 6.461, 14.419], [9.845, 2.779, 15.172], [3.13, 10.554, 18.751], [0.398, 7.417, 24.015], [8.328, 9.398, 20.764], [1.869, 7.418, 22.623], [4.353, 9.165, 24.39], [8.236, 9.166, 22.909], [0.136, 4.679, 15.513], [5.54, 7.77, 15.688], [7.12, 7.416, 22.622], [1.544, 9.164, 24.44], [9.54, 7.622, 20.227], [9.602, 9.168, 24.385], [4.351, 5.67, 24.395], [8.833, 2.485, 20.714], [1.293, 1.346, 14.455], [2.665, 8.162, 15.733], [7.35, 5.243, 18.56], [7.753, 1.658, 12.81], [6.123, 0.686, 19.76], [1.445, 8.877, 17.793], [7.614, 7.162, 14.77], [0.502, 3.953, 20.118], [9.685, 8.945, 11.683], [9.248, 8.35, 16.173], [4.024, 6.018, 16.284], [5.87, 6.097, 12.625], [4.599, 1.874, 17.172], [6.469, 10.287, 17.285], [4.604, 9.975, 15.718], [3.195, 7.187, 18.39], [1.32, 2.743, 16.65], [7.772, 2.896, 16.984], [2.425, 0.402, 16.372]]}, "run_times": ["melt and quench of 2 cells with the learned potential PET-MAD, 64 runs (163 atoms): 2,123 to 6,211 s each on 4 vCPUs (AMD EPYC, Intel Xeon).", "r²SCAN relaxation, 128 runs (163 atoms): 343 to 2,501 s each on 16 vCPUs (AMD EPYC, Intel Xeon).", "HSE06 single point, 4 runs (163 atoms): 776 to 2,224 s each on 16 vCPUs (AMD EPYC, Intel Xeon)."]}